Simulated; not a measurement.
{"formula": "CaSi7N10", "space_group": "Pc", "property": "Pockels effect", "method": {"name": "r²SCAN perturbation theory for χ⁽²⁾, the Raman tensors, the Born charges and the vibrations at Γ, in a clamped cell at 0 K and at low optical frequency", "program": "The DFT code, with our own scripts for combining those by Veithen, Gonze and Ghosez's formula", "known_error": "In our tests on ten bulk crystals with gaps over 1.5 eV in r²SCAN, a main entry was typically 16% from the measured one and 0.6 to 1.3 times it, but three or four times off against films of AlN and GaN, and other entries were rougher."}, "notes": ["r is in Voigt's notation, with x along a, y along b and z normal to both. Symmetry gives the entries that aren't listed, and all change sign in the inverted crystal.", "Each largest value is over all polarisations of the light and directions of the field. The field's sense, which isn't given, is the one that makes r positive, and its parts' signs follow that.", "A field E changes the refractive index n by −n³rE/2.", "A direction in square brackets is a lattice vector's.", "The electrons' and the ions' parts are given for the six largest entries only.", "The remaining notes are on the crystal's structure and ground state.", "The gap in r²SCAN is typically 20 to 30% too narrow, by our tests."], "structure": {"cell": {"a": 6.811, "b": 6.754, "c": 9.602, "beta": 105.55}, "sites": [["Ca", "2a", -0.0026, 0.0087, -0.0032], ["Si", "2a", 0.0594, 0.3735, 0.3113], ["Si", "2a", 0.246, 0.369, 0.63], ["Si", "2a", 0.3701, 0.0238, 0.2949], ["Si", "2a", 0.4254, 0.371, 0.9337], ["Si", "2a", 0.5564, 0.0251, 0.6047], ["Si", "2a", 0.6133, 0.3791, 0.238], ["Si", "2a", 0.7995, 0.3963, 0.5471], ["N", "2a", 0.0244, 0.3765, 0.4896], ["N", "2a", 0.1563, 0.1502, 0.288], ["N", "2a", 0.2079, 0.4214, 0.7975], ["N", "2a", 0.3408, 0.1339, 0.6449], ["N", "2a", 0.413, 0.4613, 0.098], ["N", "2a", 0.4565, 0.1182, 0.95], ["N", "2a", 0.5868, 0.1298, 0.2555], ["N", "2a", 0.6231, 0.4979, 0.397], ["N", "2a", 0.7522, 0.1641, 0.5928], ["N", "2a", 0.8312, 0.4229, 0.1831]], "relaxed_in": "r²SCAN", "starting_structure": "a calculated one from the Materials Project"}, "values": {"largest_r_pm_per_V": 4.61, "largest_n3r_pm_per_V": 35.7, "largest_n3r_over_the_permittivity_along_the_field_pm_per_V": 1.73, "of_the_largest_r": {"light_polarised": "at θ = 41° from z and φ = 180° from x", "field": "at θ = 3° from z and φ = 180° from x", "electrons_part_pm_per_V": 0.09, "ions_part_pm_per_V": 4.53, "clamped_permittivity_along_the_field": 21.3, "vibrations_that_give_most": [{"frequency_cm-1": 58, "part_pm_per_V": 4.18, "kinetic_energy": "85% on Ca"}]}, "of_the_largest_n3r_over_the_permittivity": {"light_polarised": "along [1 0 −1]", "field": "at θ = 37° from z and φ = 72° from x", "refractive_index": 1.979, "r_pm_per_V": 3.63, "electrons_part_pm_per_V": 0.06, "ions_part_pm_per_V": 3.58, "clamped_permittivity_along_the_field": 16.3, "vibrations_that_give_most": [{"frequency_cm-1": 58, "part_pm_per_V": 3.24, "kinetic_energy": "85% on Ca"}]}, "r_pm_per_V": {"r33": 2.93, "r13": 2.41, "r53": -1.92, "r23": -1.72, "r11": 0.9, "r51": 0.62, "r62": -0.4, "r42": -0.37, "r21": -0.05, "r31": -0.01}, "electrons_parts_pm_per_V": {"r33": 0.04, "r13": 0.29, "r53": 0.07, "r23": -0.07, "r11": 0.26, "r51": 0.29}, "ions_parts_pm_per_V": {"r33": 2.88, "r13": 2.12, "r53": -1.99, "r23": -1.65, "r11": 0.64, "r51": 0.33}, "refractive_indices_for_light_polarised": {"along b": 1.961, "at θ = 24° from z and φ = 0° from x": 1.963, "at θ = 66° from z and φ = 180° from x": 1.981}}, "ground_state": {"method": "r²SCAN", "program": "dft", "energy_above_hull_meV_per_atom": 54, "magnetic_order": "none"}, "notes_on_the_results": {"notes": ["The electrons' response keeps r²SCAN's own gap, which is about 4.3 eV on its k-mesh, though a mesh can miss the band edges. The cell is clamped, as above its acoustic resonances, so the part that a piezoelectric strain adds is left out.", "An assumed error of 0.06 eV/Å² in the force constants could change the largest r by about 0.61 pm/V.", "The product n³r is largest for about the same light and field as r.", "An assumed error of 0.06 eV/Å² in the force constants could change the r in the largest n³r over the permittivity by about 0.48 pm/V."]}, "run_times": {"this_property": ["r²SCAN DFPT Raman tensors and χ⁽²⁾ with their ground state (36 atoms, 18 k-points, further k-points of its own for the field's response): 2.8 min on 16 vCPUs (Intel Xeon).", "r²SCAN DFPT Γ-point phonons, permittivity and Born charges with their ground state (36 atoms, 24 k-points, further k-points of its own for the field's response): 7 s on one H100 GPU.", "Together these used 45 vCPU-minutes and 7 s of an H100."]}}